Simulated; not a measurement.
{"formula": "Sb2TeSe2", "space_group": "R-3m", "property": "Seebeck coefficient against doping and temperature", "of": {"carriers": "holes"}, "method": {"name": "Boltzmann equation at a constant relaxation time, on HSE06's bands with spin–orbit coupling, as our own script fitted them to its levels and r²SCAN's", "program": "The DFT code and BoltzTraP2 26.3.1", "known_error": "In our tests on 16 doped crystals with gaps under 1 eV in r²SCAN, it missed 66 measured coefficients by 20 μV/K in the median, and nine in ten by under 70. Our checks add no k-points between the lines that a note describes, so a value can occasionally be off by several times what they show, above all where many bands cross near an edge, as in a supercell."}, "notes": ["The undoped values hang on the gap, and the coefficient above all on the assumption that electrons and holes have the same relaxation time. At 300 K they hold only for a perfect crystal, since a real one's defects can outnumber so few carriers.", "Each mass is that of one parabolic band with as many holes and the same conductivity or Seebeck coefficient. Those are of the holes alone, and count the undoped crystal's own among them.", "The values without an axis are for grains of all orientations side by side.", "While one sign of carrier conducts, the coefficient depends on how the relaxation time changes with energy, and not on its length. The second set of values has scattering in proportion to the density of states, which in doped crystals missed measurements by more, nearly always falling short, and sometimes had the wrong sign.", "The highest power factor is sought among the dopings of 10¹⁷ to 10²¹ per cm³ that give the coefficient the carriers' own sign, and leave the Fermi level within 0.5 eV of the gap.", "Doping only moves the Fermi level in the static crystal's bands, which is crude at 10²¹ per cm³. Phonon drag and polarons are left out, and whether the crystal can be so doped or so heated isn't calculated.", "The remaining notes are on the crystal's structure and ground state.", "Without spin–orbit coupling, a narrow gap in r²SCAN+rVV10 of a compound of Sb, Te, Hg or Tl can be too wide as well as too narrow.", "With spin–orbit coupling a gap in r²SCAN+rVV10 is usually too narrow, so it needn't be nearer the real one than the gap without."], "caution": "The crystal's structure or ground state is in some doubt; see the notes after the results.", "structure": {"cell": {"a": 4.117, "c": 29.584}, "sites": [["Sb", "6c", 0, 0, 0.403], ["Te", "3a", 0, 0, 0], ["Se", "6c", 0, 0, 0.2131]], "relaxed_in": "r²SCAN+rVV10", "starting_structure": "a calculated one from the Materials Project"}, "values": {"net_doping_per_cm3": [1e+18, 1e+19, 1e+20, 1e+21], "seebeck_coefficient_microvolt_per_K": {"300 K": [423, 267, 165, 39], "600 K": [546, 418, 238, 80], "900 K": [27, 383, 288, 120]}, "seebeck_coefficient_with_scattering_by_density_of_states_microvolt_per_K": {"300 K": [277, 104, 34, 13], "600 K": [311, 245, 103, 33], "900 K": [-174, 154, 164, 54]}, "seebeck_coefficient_by_axis_microvolt_per_K": {"a": {"300 K": [415, 258, 160, 38], "600 K": [529, 412, 234, 79], "900 K": [-15, 366, 286, 120]}, "c": {"300 K": [456, 303, 183, 41], "600 K": [604, 438, 250, 83], "900 K": [217, 439, 297, 122]}}, "conductivity_over_relaxation_time_1e18_per_ohm_m_s": {"300 K": [0.094, 0.9, 8.6, 60], "600 K": [0.085, 0.78, 7.5, 56], "900 K": [0.44, 0.78, 6.5, 52]}, "conductivity_over_relaxation_time_by_axis_1e18_per_ohm_m_s": {"a": {"300 K": [0.12, 1.1, 10, 67], "600 K": [0.099, 0.91, 8.5, 62], "900 K": [0.54, 0.89, 7.3, 57]}, "c": {"300 K": [0.05, 0.5, 5.9, 47], "600 K": [0.057, 0.54, 5.5, 44], "900 K": [0.23, 0.55, 4.8, 40]}}, "undoped_seebeck_coefficient_microvolt_per_K": {"300 K": -272, "600 K": -106, "900 K": -57}, "undoped_seebeck_coefficient_with_scattering_by_density_of_states_microvolt_per_K": {"300 K": -478, "600 K": -298, "900 K": -209}, "undoped_seebeck_coefficient_by_axis_microvolt_per_K": {"a": {"300 K": -337, "600 K": -158, "900 K": -96}, "c": {"300 K": 301, "600 K": 204, "900 K": 134}}, "undoped_conductivity_over_relaxation_time_1e18_per_ohm_m_s": {"300 K": 6e-05, "600 K": 0.037, "900 K": 0.44}, "undoped_conductivity_over_relaxation_time_by_axis_1e18_per_ohm_m_s": {"a": {"300 K": 8.1e-05, "600 K": 0.047, "900 K": 0.55}, "c": {"300 K": 1.8e-05, "600 K": 0.016, "900 K": 0.22}}, "undoped_carriers_of_each_sign_per_cm3": {"300 K": 230000000000000.0, "600 K": 1.8e+17, "900 K": 2.7e+18}, "fermi_level_below_the_valence_band_top_eV": {"300 K": [-0.04, 0.03, 0.12, 0.28], "600 K": [-0.18, -0.06, 0.07, 0.27], "900 K": [-0.27, -0.18, 0.0, 0.25]}, "conductivity_mass_in_electron_masses": {"300 K": [0.3, 0.31, 0.33, 0.47], "600 K": [0.36, 0.36, 0.38, 0.5], "900 K": [0.42, 0.42, 0.44, 0.55]}, "seebeck_mass_in_electron_masses": {"300 K": [0.58, 0.78, 1.5, 1.3], "600 K": [1.3, 1.3, 1.4, 1.4], "900 K": [1.4, 1.4, 1.4, 1.5]}, "highest_power_factor_over_relaxation_time_1e10_W_per_m_K2_s": {"300 K": 25, "600 K": 51, "900 K": 79}, "doping_at_that_power_factor_per_cm3": {"300 K": 2e+20, "600 K": 3e+20, "900 K": 5e+20}, "seebeck_coefficient_at_that_power_factor_microvolt_per_K": {"300 K": 136, "600 K": 161, "900 K": 162}, "gap_of_these_bands_eV": 0.5}, "ground_state": {"method": "r²SCAN+rVV10", "program": "dft", "energy_above_hull_meV_per_atom": 47, "magnetic_order": "none"}, "notes_on_the_results": {"notes": ["The bands are r²SCAN's, corrected by a fit to HSE06's own levels at 39 k-points. Near the edges the fit misses a point that is left out of it by about 4 meV, on average.", "The bands have a gap of 0.50 eV, against a gap of 0.35 eV in r²SCAN with spin–orbit coupling.", "Within 0.3 eV of their top, the valence bands have maxima at Γ (one valley).", "The sums count the calculated bands' states within 1.2 eV of the band edges, with BoltzTraP2's limit on the Fermi function's argument (fd._FD_XMAX) set to 60. For the second set, our script finds the mean squared velocity at each energy in bins of 0.005 meV, on up to eight randomly shifted k-meshes.", "BoltzTraP2 interpolated the bands from 1,568 k-points that symmetry leaves distinct, and misses further points near the edges by about 1 meV. The crystal's lattice planes lie up to 9.9 Å apart, so each k-point near a band edge was put on a line of 16 across the zone, at right angles to those planes. As a check, the sums were repeated with lines of half as many, and with a Fourier series that is smoother from one line to the next, each time with other random shifts. That changes the given tables of Seebeck coefficients and conductivities by 1% or less, with a coefficient's size taken as at least 86 μV/K and at most 500.", "The undoped crystal's own electrons and holes change the coefficient by 10 μV/K or more up to 10¹⁸ per cm³ at 600 K and up to 10¹⁹ at 900 K, and the second set's often at heavier doping and lower temperature too. Those values hang on the gap, and on giving electrons and holes the same relaxation time.", "The remaining notes are on the crystal's structure and ground state.", "Another structure of this formula, one from the Materials Project in space group R3m, lies 38 meV per atom below the crystal."]}, "run_times": {"this_property": ["r²SCAN single point, 2 runs (5 atoms): 4 s (100 k-points) and 5 s (338 k-points) on 4 vCPUs (AMD EPYC).", "r²SCAN single point with band energies, 3 runs (5 atoms, 200 k-points): from 6 s (bands at 24 k-points) to 10 s (bands at 104 k-points) on 4 vCPUs (AMD EPYC), summing to 23 s.", "r²SCAN+SOC single point with band energies, 11 runs (5 atoms, 144 k-points): from 8 s (bands at 42 k-points) to 29 s (bands at 161 k-points) on 16 vCPUs, summing to 3.6 min.", "r²SCAN+SOC single point with band energies, 3 runs (5 atoms, 144 k-points): from 8 s (bands at 5 k-points) to 17 s (bands at 8 k-points) on 4 vCPUs, summing to 39 s.", "Gaussian-process model of a hybrid's correction to the bands, 3 runs: 1 to 2 s each on 4 vCPUs (AMD EPYC), summing to 4 s.", "HSE06+SOC single point with band energies, 2 runs (5 atoms, 49 k-points, light settings): 41 s (bands at 13 k-points) and 69 s (bands at 18 k-points) on 16 vCPUs (AMD EPYC).", "BoltzTraP2, band interpolation and Boltzmann transport, 3 runs (5 atoms, 6 bands): from 49 s to 80 s (both of those: 1,568 irreducible k-points) on 4 vCPUs (AMD EPYC), summing to 3.1 min.", "BoltzTraP2, band interpolation and search for valleys (5 atoms, 6 bands, 285 irreducible k-points): 13 s on 4 vCPUs (AMD EPYC).", "Together these used 1.8 vCPU-hours."]}}